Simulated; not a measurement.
{"formula": "V2PdPt3", "space_group": "Cmmm", "property": "relaxed structure and formation energy", "method": {"name": "r²SCAN", "program": "dft", "known_error": "On magnetic metals in our tests, it missed measured formation enthalpies by 0.08 eV per atom and volumes by 2% on average. Its competing phases and elements may have used any of our builds. Put on one zero, their energies agreed within 0.13 meV per atom in nine of ten, but about one magnetic run in fifty ended in another state."}, "notes": ["A learned potential took the relaxation's first steps, and DFT finished it. No distortion of lower symmetry was looked for, except any that an order of spins or orbitals brings, so the crystal may be unstable against one.", "The values with spin–orbit coupling rest on a further run, with no atom moved and the spins started along c. All the others leave it out.", "The hull is built from a list of measured and predicted phases of these elements, in the same method. Most of those were relaxed by a learned potential and then loosely by DFT, which in a few left the potential's cell as it was.", "In our tests the cohesive energies of 22 transition metals missed by 0.4 eV per atom on average, and a compound carries its elements' errors in proportion.", "The states at the Fermi level are averaged over about 0.1 eV.", "A label such as Pt1 counts that element's sites, in the structure's order.", "The formation energy is relative to bcc V, fcc Pd (ferromagnetic in r²SCAN, unlike the real metal; the moments lower that metal by about 10 meV per Pd atom) and fcc Pt.", "Our list of phases has no other structure of this formula, so none was compared.", "r²SCAN can give a metal moments that are too large, or that the real one lacks, and can choose the wrong order.", "r²SCAN's large moments on V made several metals' volumes over 5% too large in our tests."], "structure": {"cell": {"a": 3.907, "b": 11.633, "c": 3.862}, "sites": [["V", "4i", 0, 0.3311, 0], ["Pd", "2a", 0, 0, 0], ["Pt", "2c", 0.5, 0, 0.5], ["Pt", "4j", 0, 0.1692, 0.5]], "relaxed_in": "r²SCAN", "before_relaxation": {"source": "a calculated one from the Alexandria database", "space_group": "Cmmm", "cell": {"a": 3.904, "b": 11.587, "c": 3.903}, "sites": [["V", "4i", 0, 0.3269, 0], ["Pd", "2a", 0, 0, 0], ["Pt", "2c", 0.5, 0, 0.5], ["Pt", "4j", 0, 0.1699, 0.5]]}}, "values": {"formation_energy_eV_per_atom": -0.516, "energy_above_hull_meV_per_atom": 41, "cohesive_energy_eV_per_atom": 5.6, "band_gap_eV": 0.0, "states_at_fermi_level_per_eV_per_atom": 0.9, "unenhanced_sommerfeld_coefficient_mJ_per_K2_per_mol_of_atoms": 2.12, "density_g_per_cm3": 15.01, "volume_Å3_per_atom": 14.63, "magnetic_order": "antiferromagnetic", "kind_of_order_is_decided_in_this_method": true, "net_moment_μB_per_formula_unit": 0.0, "formation_energy_with_spin_orbit_eV_per_atom": -0.506, "band_gap_with_spin_orbit_eV": 0.0, "states_at_fermi_level_with_spin_orbit_per_eV_per_atom": 0.92, "dimensions_of_bonding": 3, "is_polar": false, "nearest_neighbours_Å": {"V–Pt": 2.7, "Pd–Pt": 2.75}, "neighbours": {"V": "8 Pt (2 at 2.70 and 6 at 2.75 Å), 2 V at 2.72 Å and 2 Pd at 2.77 Å [cuboctahedron]", "Pd": "8 Pt (4 at 2.75 and 4 at 2.76 Å) and 4 V at 2.77 Å [cuboctahedron]", "Pt1": "4 Pd at 2.75 Å, 4 V at 2.75 Å and 4 Pt at 2.77 Å [cuboctahedron]", "Pt2": "6 V (2 at 2.70 and 4 at 2.75 Å), 4 Pt (2 at 2.71 and 2 at 2.77 Å) and 2 Pd at 2.76 Å [cuboctahedron]"}, "shortest_distances_of_other_pairs_Å": {"Pd–Pd": 3.86}, "lowest_mixture_of_other_formulas": [{"formula": "VPt2", "space_group": "Immm", "share_of_atoms": 0.5, "formation_energy_eV_per_atom": -0.615, "structure_is_from": "the Materials Project"}, {"formula": "VPdPt", "space_group": "Cmcm", "share_of_atoms": 0.5, "formation_energy_eV_per_atom": -0.498, "structure_is_from": "our own calculations"}], "energy_above_that_mixture_meV_per_atom": 41}, "run_times": {"relaxation_and_ground_state": ["The learned potential PET-OMat, first guess at the structure, which DFT may not use (6 atoms): 9 s on 4 vCPUs (AMD EPYC).", "r²SCAN single point, 15 runs: from 11 s (6 atoms, 405 k-points, light settings) to 61 s (6 atoms, 972 k-points, spin-polarised) on 4 vCPUs (Intel Xeon), summing to 7.4 min.", "r²SCAN single point, 6 runs (12 atoms, spin-polarised): from 15 s (200 k-points, light settings) to 95 s (486 k-points) on 16 vCPUs (Intel Xeon), summing to 3.2 min.", "r²SCAN relaxation, 3 runs (spin-polarised): from 22 s (6 atoms, 480 k-points, 6 steps) to 46 s (12 atoms, 200 k-points, 6 steps) on 16 vCPUs (Intel Xeon), summing to 1.8 min.", "r²SCAN single point with band energies (12 atoms, 486 k-points, bands at 320 k-points, spin-polarised): 2.6 min on 16 vCPUs (Intel Xeon).", "r²SCAN single point with density of states (12 atoms, 147 k-points, 1,176-point k-mesh for the density of states, spin-polarised): 15 s on 16 vCPUs (AMD EPYC).", "r²SCAN+SOC single point with density of states (12 atoms, 147 k-points, 1,176-point k-mesh for the density of states): 2.9 min on 16 vCPUs (Intel Xeon).", "Together these used 3.4 vCPU-hours."]}}